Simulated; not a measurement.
{"formula": "Hf(HPO4)2·H2O", "space_group": "P2_1/c", "property": "point defect", "of": {"defect": "Hf vacancy"}, "method": {"name": "r²SCAN+rVV10 supercell at one k-point, searched from several starting structures in PBEsol, corrected for its size, and set against HSE06's band edges", "program": "VASP 6.6.1, with our DFT code for the band edges and the permittivity, and pydefect 0.10.1 for the correction"}, "notes": ["Charges from +2 to −4 were calculated, in a supercell of 128 atoms whose images lie 10.2 Å apart. There, at one mean-value k-point, away from Γ, VASP relaxed 33 defect structures with PBEsol, and then, with r²SCAN+rVV10, the best at each charge that the defect held. A relaxation stops, often at its first step in the second functional, once it is predicted to gain under 4 meV more in the first or 8 meV in the second, and that gain is counted. One that runs out of steps may have up to 50 meV left. The size correction (after Kumagai and Oba) uses a static permittivity of 5.3 to 7.5 by axis.", "The remaining notes are on the crystal's structure and ground state.", "The gap in r²SCAN+rVV10 is typically 20 to 30% too narrow, by our tests."], "caution": "Some of these results are doubtful; see the notes after them.", "values": {"stable_charges": null, "transition_levels": null, "formation_energy_with_fermi_level_at_valence_band_top_eV": null, "formation_energy_with_fermi_level_in_mid_gap_eV": null}, "structure": {"cell": {"a": 8.872, "b": 5.125, "c": 16.065, "beta": 111.76}, "sites": [["Hf", "4e", 0.2412, 0.2498, 0.4892], ["H", "4e", 0.16, 0.1012, 0.2437], ["H", "4e", 0.2073, 0.6189, 0.2508], ["H", "4e", 0.3251, 0.77, 0.3305], ["H", "4e", 0.4286, 0.7416, 0.7302], ["P", "4e", -0.0057, 0.7502, 0.3845], ["P", "4e", 0.4779, 0.757, 0.6074], ["O", "4e", 0.0476, 0.0296, 0.9112], ["O", "4e", 0.0933, 0.2416, 0.7207], ["O", "4e", 0.1243, 0.1554, 0.5737], ["O", "4e", 0.138, 0.5642, 0.9068], ["O", "4e", 0.2719, 0.722, 0.7658], ["O", "4e", 0.3336, 0.5785, 0.5622], ["O", "4e", 0.3704, 0.1668, 0.908], ["O", "4e", 0.437, 0.0377, 0.5737], ["O", "4e", 0.4769, 0.2459, 0.7893]], "relaxed_in": "r²SCAN+rVV10", "starting_structure": "a calculated one from the Materials Project"}, "ground_state": {"method": "r²SCAN+rVV10", "program": "our DFT code", "energy_above_hull_meV_per_atom": 0, "magnetic_order": "none"}, "notes_on_the_results": {"notes": ["The band edges are HSE06's, by our DFT code, 7.7 eV apart. Aligned by the mean electrostatic potential, HSE06's valence-band top lies 0.85 eV below r²SCAN+rVV10's, and its conduction-band bottom 0.52 eV above r²SCAN+rVV10's, whose gap is 6.31 eV with the supercell's settings. These values leave out spin–orbit coupling, which narrows the ground state's gap by 0.05 eV. Unless it is said below, a deep level stays put while those edges move, so its depth changes by that edge's shift.", "The defect's levels aren't settled, since at a charge of −2 and −4 the whole cell rearranged. Started from the same rearrangement, the perfect supercell gains nothing that matters in PBEsol, so the rearrangement is the defect's own, and reaches too far for this cell.", "These further numbers aren't settled. States at a charge of −2 and −4 aren't counted, since the whole cell rearranged. If they are counted, then by r²SCAN+rVV10's own states, at −2 and −4, (−2/−4) lies 1.47 eV above the valence-band top. The formation energy in mid-gap is then 1.76 eV, under the conditions of growth that favour the defect most."], "on_the_method": {"known_error": "This sort of defect wasn't checked systematically, but donors' levels deeper than 0.1 eV were 0.4 eV from measured ones on average, and anion vacancies' 0.6 eV; formation energies were 0.5 eV off for Schottky and Frenkel pairs, nearly all in halides, and a like calculation of neutral oxygen vacancies was 0.8 eV off."}}, "run_times": {"this_property": ["Our DFT code, r²SCAN single point, 2 runs (64 atoms): 12 s (18 k-points) and 21 s (60 k-points) on 16 vCPUs (AMD EPYC).", "Our DFT code, r²SCAN single point with band energies, 3 runs (64 atoms): from 10 s (30 k-points, bands at 4 k-points) to 25 s (18 k-points, bands at 21 k-points) on 16 vCPUs (AMD EPYC), summing to 55 s.", "Our DFT code, HSE06 single point with band energies (64 atoms, 8 k-points, bands at 1 k-point): 4.8 min on 16 vCPUs (AMD EPYC).", "Our DFT code, r²SCAN DFPT Γ-point phonons, permittivity and Born charges with their ground state (64 atoms, 18 k-points): 85 min on 16 vCPUs (AMD EPYC).", "pydefect, finite-size charge corrections, 22 runs: 2 to 3 s each on 4 vCPUs (AMD EPYC), summing to 64 s.", "Its runs, timed or not, include those on the perfect crystal, and any on an element, but not those behind its hull of competing phases."]}}